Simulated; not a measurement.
{"formula": "Mg2Ag3", "space_group": "C2/m", "property": "electric field gradients and quadrupole couplings", "method": {"name": "r²SCAN", "program": "dft", "known_error": "In our tests on 74 crystals, 83 quadrupole couplings of various elements lay typically 10% from the measured ones, and within 25% four times in five, though small ones can be far off."}, "notes": ["The gradients are for atoms at rest. Vzz is the tensor's principal value of largest size. A coupling is the size of eQVzz/h, for the isotope's tabulated quadrupole moment Q (Stone, IAEA, INDC(NDS)-0833, 2021). A site's number counts its element's sites in the structure's order."], "caution": "Some of these results are doubtful; see the notes after them.", "values": {"sites": {"Mg": {"Vzz_1e21_V_per_m2": 0.33, "asymmetry": 0.41, "Vzz_axis": "at 81° to its shortest bond (to Ag)", "isotope": "25Mg", "quadrupole_coupling_size_MHz": 1.59, "highest_NQR_line_MHz": 0.461}, "Ag1": {"Vzz_1e21_V_per_m2": -4.88, "asymmetry": 0.89}, "Ag2": {"Vzz_1e21_V_per_m2": -1.49, "asymmetry": 0.53}}}, "structure": {"cell": {"a": 9.191, "b": 4.074, "c": 6.518, "beta": 133.15}, "sites": [["Mg", "4i", 0.4136, 0, 0.2053], ["Ag", "2a", 0, 0, 0], ["Ag", "4i", 0.199, 0, 0.6056]], "relaxed_in": "r²SCAN", "starting_structure": "a calculated one from the Alexandria database"}, "ground_state": {"method": "r²SCAN", "program": "dft", "energy_above_hull_meV_per_atom": 22, "magnetic_order": "none"}, "notes_on_the_results": {"notes": ["At Ag1 and Ag2, a coarser mesh of k-points may change the gradient by up to a quarter, or by 0.04 × 10²¹ V/m² where it is small.", "Where the asymmetry is near 1, Vzz's sign and axis say little.", "The remaining notes are on the crystal's structure and ground state.", "Another structure of this formula, one from Alexandria in space group I4/mmm, lies 10 meV per atom below the crystal."]}, "run_times": {"this_property": ["r²SCAN single point with electric field gradients, 2 runs (5 atoms): 9 s (2,304 k-points) and 20 s (4,608 k-points) on 16 vCPUs (Intel Xeon)."]}}